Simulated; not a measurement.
{"formula": "SmFeO3", "space_group": "Pnma", "property": "altermagnetism and spin splitting", "method": {"name": "r²SCAN+U (U = 2.5 eV on Fe)", "program": "our DFT code", "known_error": "Its classing of a given order agreed with a second analysis for all 137 antiferromagnets in our tests, and r²SCAN overstated the largest splitting by 40% in the one metal that we set against photoemission (Yang et al., arXiv:2405.12575)."}, "notes": ["A mean splitting is over a k-mesh with points where symmetry allows no splitting, which in our tests made it typically 5% too low, and can hide most of a small one.", "The class leaves out the moments of the 4f electrons that are held in the core, and so holds only while those have no order of their own.", "The remaining notes are on the crystal's structure and ground state.", "Sm is calculated as trivalent, with its 4f electrons held in the core, so their moment and levels are left out. Its PAW file is pslibrary's, regenerated with an added f projector that was set by agreement with VASP.", "Sm's empty 4f level may really lie below the conduction band, and narrow the gap.", "In our tests on oxides, the gap in r²SCAN with a U missed measured ones by 0.5 eV on average, and was about as often too wide as too narrow.", "r²SCAN+U can choose the wrong magnetic order, or give one to a crystal that really has none."], "caution": "The crystal's structure or ground state is in some doubt; see the notes after the results.", "structure": {"cell": {"a": 5.626, "b": 7.716, "c": 5.384}, "sites": [["Sm", "4c", 0.061, 0.25, 0.5157], ["Fe", "4a", 0, 0, 0], ["O", "4c", 0.4697, 0.25, 0.4024], ["O", "8d", 0.2012, 0.5512, 0.3]], "relaxed_in": "r²SCAN+U (U = 2.5 eV on Fe)", "starting_structure": "a measured one from the Crystallography Open Database"}, "values": {"is_altermagnet_without_4f_moments": true, "largest_spin_moment_within_a_sphere_without_4f_moments_μB": 3.93, "wave_type": "d", "mean_splitting_in_the_top_1_eV_of_filled_states_eV": 0.012, "mean_splitting_in_the_bottom_1_eV_of_empty_states_eV": 0.005, "largest_splitting_in_those_filled_states_eV": 0.086, "is_clearly_below_other_sorts_of_order": true, "best_other_order_less_best_altermagnet_meV_per_magnetic_atom": 31}, "ground_state": {"method": "r²SCAN+U", "program": "our DFT code", "energy_above_hull_meV_per_atom": 0, "magnetic_order_without_4f_moments": "antiferromagnetic"}, "notes_on_the_results": {"notes": ["In the calculated order, spins are opposed in all of the Fe–Fe pairs at 3.86 Å and in all at 3.89 Å. The real crystal's pattern can be another.", "It is an altermagnet, of d-wave type. No translation or inversion takes one spin's atoms to the other's, but a twofold screw rotation does. So the two spins' bands are split, with a sign that changes across two surfaces through Γ. Of the orders that were searched, the best that isn't an altermagnet lies 31 meV per Fe higher. That compares the best order of each sort on the structure and k-points of the search's rougher runs, and so leaves out what each gains by relaxing. An order that alternates from cell to cell is no altermagnet. For each of the 7 distinct ways to double the cell, the one that is most like this order was also run, with no atom moved from this order's own relaxed structure. The lowest of those, which alternates across the (010) planes, lies 33 meV per Fe higher. The energy that is given for the best other order counts the lowest of the doubled cells too.", "The splittings leave out spin–orbit coupling, and are between each band and the same band of the other spin at its k-point. The largest splitting found in the top 1 eV of the filled states is 0.086 eV, between −1.08 and −1.00 eV from the valence top, at a point near k = (0.5, 0.12, 0.25). Bands are paired in order of energy, which understates a splitting where they cross. Here k is in the reciprocal axes of the conventional cell.", "The remaining notes are on the crystal's structure and ground state.", "Learned potentials relaxed some other structures of this formula and put them higher, and DFT didn't calculate them, so one may still be lower."]}, "run_times": {"this_property": ["Our DFT code, r²SCAN+U single point, 8 runs (spin-polarised): from 16 s (20 atoms, 128 k-points) to 54 s (40 atoms, 64 k-points) on 16 vCPUs (AMD EPYC), summing to 5.6 min."]}}